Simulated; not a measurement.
{"formula": "CdGeN2", "space_group": "Pna2_1", "property": "second-order optical susceptibility", "method": {"name": "r²SCAN perturbation theory to third order, for the electrons at low frequency with the ions held", "program": "The DFT code, with our own scripts for the figures over directions", "known_error": "In our tests on CdTe, ZnGeP₂, GaAs and ZnO, whose gaps in r²SCAN are under 1.5 eV, the largest entries were 1.2, 1.2, 1.35 and 3.2 times those measured with infrared light (ZnO's by Zu et al., arXiv:2304.14532), and a smaller entry was far rougher."}, "notes": ["The response has local fields but no excitons, and keeps r²SCAN's own gap, which is about 1.5 eV on its k-mesh, though a mesh can miss the band edges.", "d is half of χ⁽²⁾, in Voigt's notation with x, y and z along a, b and c. Symmetry, and Kleinman's at low frequency, gives the entries that aren't listed, and all change sign in the inverted crystal.", "A powder's d is Kurtz and Perry's root mean square over orientations, which ignores phase matching. The largest d is a size, without its sign.", "The remaining notes are on the crystal's structure and ground state.", "The gap in r²SCAN is typically 20 to 30% too narrow, by our tests."], "structure": {"cell": {"a": 5.613, "b": 6.891, "c": 5.425}, "sites": [["Cd", "4a", 0.0789, 0.1236, 0], ["Ge", "4a", 0.0662, 0.6254, 0.0033], ["N", "4a", 0.0475, 0.5928, 0.3435], ["N", "4a", 0.1143, 0.1576, 0.4151]], "relaxed_in": "r²SCAN", "starting_structure": "a calculated one from the Materials Project"}, "values": {"powder_d_pm_per_V": 3.21, "largest_d_with_pump_and_harmonic_polarised_alike_pm_per_V": 4.99, "light_polarised_for_that_d": "at θ = 59° from z and φ = 90° from x", "d_pm_per_V": {"d32": -4.86, "d33": 3.88, "d31": 0.38}, "refractive_indices_for_light_polarised": {"along a": 2.444, "along b": 2.483, "along c": 2.48}, "miller_ratio_pm_per_V": 0.024}, "ground_state": {"method": "r²SCAN", "program": "dft", "energy_above_hull_meV_per_atom": 0, "magnetic_order": "none"}, "notes_on_the_results": {"notes": ["Miller's ratio is the powder's d over the cube of the mean linear susceptibility. The run bounds its own numerical error at 0.01 pm/V in an entry of d."]}, "run_times": {"this_property": ["r²SCAN DFPT Raman tensors and χ⁽²⁾ with their ground state (16 atoms, 80 k-points, 567-point k-mesh for the density and further k-points of its own for the field's response): 13 min on 16 vCPUs (AMD EPYC)."]}}